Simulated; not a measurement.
{"formula": "Li2AcBS4", "space_group": "I-42m", "property": "band gap", "method": {"name": "HSE06, without phonons or spin–orbit coupling, but for the values that name the coupling", "program": "dft", "known_error": "In our tests on 150 semiconductors to which it gave 1 to 4 eV, HSE06 missed the measured gap by 0.3 eV on average, and was up to about 1 eV too narrow in ionic ones."}, "notes": ["The change that spin–orbit coupling makes to the gap is from HSE06 made self-consistent with it.", "Coordinates of k are in the reciprocal axes of the conventional cell."], "structure": {"cell": {"a": 6.359, "c": 7.511}, "sites": [["Li", "4d", 0, 0.5, 0.25], ["Ac", "2a", 0, 0, 0], ["B", "2b", 0, 0, 0.5], ["S", "8i", 0.1787, 0.1787, 0.3534]], "relaxed_in": "r²SCAN", "starting_structure": "a calculated one from the Alexandria database"}, "values": {"band_gap_eV": 2.83, "gap_type": "direct", "valence_top_at": "zone-boundary point k = (0, 0, 1)", "conduction_bottom_at": "zone-boundary point k = (0, 0, 1)", "least_direct_gap_eV": 2.83, "band_gap_with_spin_orbit_eV": 2.84, "least_direct_gap_with_spin_orbit_eV": 2.84}, "ground_state": {"method": "r²SCAN", "program": "dft", "energy_above_hull_meV_per_atom": 27, "band_gap_eV": 2.28, "band_gap_with_spin_orbit_eV": 2.29, "magnetic_order": "none"}, "run_times": {"this_property": ["HSE06 single point with band energies, 2 runs (8 atoms): 5 s (3×3×3 k-mesh, bands at 1 k-point) and 26 s (75 k-points, bands at 3 k-points) on 16 vCPUs.", "HSE06+SOC single point with band energies (8 atoms, 3×3×3 k-mesh, bands at 1 k-point): 2.4 min on 16 vCPUs (Intel Xeon).", "Together these used 47 vCPU-minutes."]}}